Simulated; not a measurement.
{"formula": "CaMgPd6", "space_group": "P4/mmm", "property": "plasma frequency and Fermi velocity", "method": {"name": "r²SCAN", "program": "The DFT code and BoltzTraP2 26.3.1", "known_error": "In our tests on 28 metals, its plasma frequencies missed the measured ones by 13% in the median and were mostly too high, most of all in the magnets Fe and FeSn, at 1.7 and 2.6 times the measured."}, "notes": ["BoltzTraP2 interpolated the bands from 13950 irreducible k-points. The sums over the Fermi surface are at 300 K, without spin–orbit coupling. The plasma frequency is Drude's, unscreened. All electrons are taken to have one mean free path λ, which isn't calculated. Correlations that make electrons heavier are left out."], "structure": {"cell": {"a": 4.014, "c": 8.014}, "sites": [["Ca", "1a", 0, 0, 0], ["Mg", "1b", 0, 0, 0.5], ["Pd", "1c", 0.5, 0.5, 0], ["Pd", "1d", 0.5, 0.5, 0.5], ["Pd", "4i", 0, 0.5, 0.2637]], "relaxed_in": "r²SCAN", "starting_structure": "a calculated one from the Alexandria database"}, "values": {"plasma_frequency_eV": 4.54, "rms_fermi_velocity_1e5_m_per_s": 3.95, "resistivity_times_mean_free_path_1e-16_ohm_m2": 11.9, "lowest_plasma_frequency_eV": 4.43, "highest_plasma_frequency_eV": 4.59, "resistivity_times_mean_free_path_along_best_axis_1e-16_ohm_m2": 11.5, "resistivity_times_mean_free_path_along_worst_axis_1e-16_ohm_m2": 12.6}, "ground_state": {"method": "r²SCAN", "program": "dft", "energy_above_hull_meV_per_atom": 34, "magnetic_order": "none"}, "notes_on_the_results": {"notes": ["The plasma frequency is 4.59 eV in the ab plane and 4.43 along c, with a root mean square of 4.54. On their own k-mesh, these sums have 0.82 states per eV and atom at the Fermi level.", "The resistivity times λ is 11.5 × 10⁻¹⁶ Ω m² in the ab plane and 12.6 along c, with a harmonic mean of 11.9."]}, "run_times": {"this_property": ["r²SCAN single point with band energies, 2 runs (8 atoms, 384 k-points): 16 s (bands at 65 k-points) and 17 s (bands at 160 k-points) on 4 vCPUs (AMD EPYC).", "r²SCAN single point with band energies, 29 runs (8 atoms, 384 k-points): from 9 s (bands at 320 k-points) to 21 s (bands at 1,162 k-points) on 16 vCPUs (AMD EPYC), summing to 7.6 min.", "BoltzTraP2, band interpolation and Boltzmann transport, 5 runs (8 atoms): from 7 s (6 bands, 65 irreducible k-points) to 55 s (7 bands, 2,465 irreducible k-points) on 4 vCPUs (AMD EPYC), summing to 90 s.", "BoltzTraP2, band interpolation and Boltzmann transport, 2 runs (8 atoms, 7 bands): 4.2 min (6,851 irreducible k-points) and 18 min (13,950 irreducible k-points) on 32 vCPUs.", "Together these used 14 vCPU-hours."]}}